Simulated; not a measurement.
{"formula": "Mg4Pd2Sn3", "space_group": "C2/m", "property": "plasma frequency and Fermi velocity", "method": {"name": "r²SCAN", "program": "The DFT code and BoltzTraP2 26.3.1", "known_error": "In our tests on 28 metals, its plasma frequencies missed the measured ones by 13% in the median and were mostly too high, most of all in the magnets Fe and FeSn, at 1.7 and 2.6 times the measured."}, "notes": ["BoltzTraP2 interpolated the bands from 6388 irreducible k-points. The sums over the Fermi surface are at 300 K, without spin–orbit coupling. The plasma frequency is Drude's, unscreened. All electrons are taken to have one mean free path λ, which isn't calculated. Correlations that make electrons heavier are left out."], "structure": {"cell": {"a": 14.211, "b": 4.504, "c": 5.794, "beta": 94.9}, "sites": [["Mg", "4i", 0.2115, 0, 0.1513], ["Mg", "4i", 0.4142, 0, 0.6465], ["Pd", "4i", 0.405, 0, 0.1346], ["Sn", "2a", 0, 0, 0], ["Sn", "4i", 0.1639, 0, 0.6456]], "relaxed_in": "r²SCAN", "starting_structure": "a calculated one from the Alexandria database"}, "values": {"plasma_frequency_eV": 5.15, "rms_fermi_velocity_1e5_m_per_s": 7.67, "resistivity_times_mean_free_path_1e-16_ohm_m2": 15.1, "lowest_plasma_frequency_eV": 4.86, "highest_plasma_frequency_eV": 5.46, "resistivity_times_mean_free_path_along_best_axis_1e-16_ohm_m2": 13.7, "resistivity_times_mean_free_path_along_worst_axis_1e-16_ohm_m2": 16.5}, "ground_state": {"method": "r²SCAN", "program": "dft", "energy_above_hull_meV_per_atom": 81, "magnetic_order": "none"}, "notes_on_the_results": {"notes": ["The plasma frequency is 5.46 eV at 12° from the normal to the ab plane, 5.11 along b and 4.86 at 12° from a, with a root mean square of 5.15. On their own k-mesh, these sums have 0.35 states per eV and atom at the Fermi level.", "The resistivity times λ is 13.7 × 10⁻¹⁶ Ω m² at 5° from the normal to the ab plane, 15.2 along b and 16.5 at 5° from a, with a harmonic mean of 15.1."]}, "run_times": {"this_property": ["r²SCAN single point with band energies, 13 runs (9 atoms, 240 k-points): from 7 s (bands at 119 k-points) to 34 s (bands at 1,597 k-points) on 16 vCPUs (AMD EPYC), summing to 4.5 min.", "BoltzTraP2, band interpolation and Boltzmann transport, 4 runs (9 atoms, 5 bands): from 7 s (119 irreducible k-points) to 36 s (2,378 irreducible k-points) on 4 vCPUs (AMD EPYC), summing to 64 s.", "BoltzTraP2, band interpolation and Boltzmann transport (9 atoms, 5 bands, 6,388 irreducible k-points): 78 s on 32 vCPUs (AMD EPYC).", "Together these used 2.0 vCPU-hours."]}}